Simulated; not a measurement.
{"what": "Modifying a surface, as before an etch: added HCl, on bare Si(100), with buckled dimers (p(2×2))", "coverage": "6 HCl molecules in the cell, which is 5.1 per nm², or 3/4 for each (1×1) cell of the unreconstructed face", "series": "The coverage changes, through 1, 2, 4, 6 and 8 in the cell.", "method": "Plane-wave PAW DFT in our DFT code, with a smooth cutoff centred on 570 eV, a Γ-centred 3×3 mesh, a dipole correction, and Gaussian smearing of 0.02 eV, extrapolated to zero. Slabs and gases were relaxed in r²SCAN+rVV10. RPBE, rev-vdW-DF2 and HSE06 are single points on the r²SCAN+rVV10 structures and lattice, and of those only rev-vdW-DF2 has dispersion. The cell keeps the untreated lattice, so a modified layer can be strained. Energies have no zero-point, thermal or spin–orbit terms, and none is a barrier. Each slab's energy had a search for lower electronic states, spin-polarised ones included (a lighter one in HSE06). Each gas is the lowest of a few shapes, in each functional's own lowest spin, which needn't be the measured ground state.", "starting_surface": "H₁₆Si₅₆, over 118.2 Å². The slab was cut from the bulk crystal, with 7 atomic layers and an H-capped back. The lowest 2 layers and their H are held. The p(2×2) buckling stands in for the real face's closely related c(4×2).", "search": "Basin hopping with short anneals, on the learned potentials PET-MAD-XS and PET-MAD-S (1.6), which have no spin, tried 10,614 structures, with the added atoms on the surface, in its bonds and beneath it. From the lowest, 200 more were tried on another learned potential. The lowest structures on like materials, at a neighbouring coverage (after a further search) and with other added elements were also tried here, first on a learned potential. The structure shown was missed by this coverage's own search, and found by a further search from a neighbouring coverage's lowest. The surface's own atoms could move, but none was added or lost. A structure didn't count if a molecule had come off (but for a hydride that hydrogen bonds hold), if two like added atoms had bonded, if one lay among the held atoms, or if it stood over 6 Å above the starting top. DFT calculated 24 of them and relaxed 23, with PET-MAD-S choosing the optimiser's steps. The lowest in this cell needn't be the real surface's form, nor one that it can reach.", "known_errors": "This kind's check against measurements passed for structures, and missed for energies and levels. In r²SCAN+rVV10, 25 bond lengths of adatoms on metals, Si and Ge were off by a mean 1.3% (0.03 Å), and the commonest site was right in all 30 layers, though for I on Ni(100) the lowest structure was a rebuilt one, and not the measured overlayer. It overbound H, O, Cl and I on metals by a mean 12% of the bond to the free atom (0.41 eV in 14 cases, against a mark of 8%), and by 28% in the four with a halogen. On those 14, rev-vdW-DF2 erred by 12% and RPBE by 5%. They take the lowest calculated coverage, which can be below the measured one. In r²SCAN+rVV10, eight changes of a work function, ionisation energy or electron affinity were off by a mean 38% (0.51 eV, against a mark of 25%), and 11 of 12 measured signs were right. The largest error was 87% (2.6 eV), for O on diamond, where the search found a rebuilt layer that the real surface needn't have. No binding energy was checked on a semiconductor. Against nine measured enthalpies of reactions among main-group gases, the bare electronic energies were off by a mean 2% (0.16 eV) in r²SCAN+rVV10, 8% in RPBE, 5% in rev-vdW-DF2 and 2% in HSE06. Against four of tungsten's fluorides, which also lack spin–orbit coupling, r²SCAN+rVV10 overbound by a mean 7% (0.9 eV). Removal energies haven't been checked against measurements, and aren't etch rates. They can jump by several eV between coverages, with how well the hole heals. Of about 1,600 whose remaining atoms another calculation also reached, a fifth were over 10% lower with the rest in its lowest known form. RPBE's removal energies can be far below the others'. In one test each on Si, TiN and HfO₂, relaxing the slabs in RPBE at its own volume raised them by 1, 5 and 19% (up to 0.65 eV), which closed under a fifth of that difference. A second search, twice as hard and from another seed, ended over 0.05 eV a cell above or below the first in 3 of 78 plain overlayers, and in 33 of 76 rebuilt layers. Those 33 differed by a median 3% of the mean reaction energy (0.04 eV), and four by over 10%. On the same structures and one k-point, VASP differed from our DFT code by a mean 0.7% in both 173 reaction energies (0.01 eV) and 100 removal energies (0.03 eV). Lower structures can still have been missed. A rebuilt layer's shift of levels depends on the structure that its search ended in, which all the methods share. In 76 such layers a second search moved it by a mean 22% (0.24 eV) in r²SCAN+rVV10, and by up to 2 eV, with a change of sign. It moved 78 plain overlayers' shifts by a mean 4%, and seven of those by 0.05 to 0.5 eV.", "lowest_structure_in_r²SCAN+rVV10": "Back bonds broken in the cell: 3. Added atoms that lie beneath a neighbour: 0. Atoms other than H, N, O, S and halogens that lie over 1.2 Å from the starting places that they best match: 1 Si (up to 4.9 Å; 1 lifted by over 1.5 Å, and at most 2.6). Still whole: 0 of the 6 HCl. New bonds among the surface's own atoms: 1 Si–Si.", "reaction_energies_eV (negative is downhill)": [{"reaction": "HCl(g) → HCl(surface, split or whole)", "mean_from_the_starting_surface": {"r²SCAN+rVV10": -2.32, "RPBE": -1.76, "rev-vdW-DF2": -2.11, "HSE06": -2.12}, "methods_on_its_sign": "they agree", "mean_from_4_to_6_in_the_cell": {"r²SCAN+rVV10": -0.97, "RPBE": -0.52, "rev-vdW-DF2": -0.88, "HSE06": -0.73}}], "taking_off_an_atom": {"about": "The energy to take one atom of the surface into the gas, alone or with ligands from within 5 Å. PET-MAD-S ranked up to 12 unlike atoms that have enough within that reach, mostly with only their own and the nearest others, and DFT relaxed what the easiest of those left behind. That had no further search, so each value is an upper bound on its reaction's energy in this cell. A lone atom was taken from a modified site. Bonds and moves are net changes, since a like atom can drop into the hole. Only these products were tried.", "from_this_surface": [{"leaves_as": "SiCl₃(g)", "its_unpaired_electrons_in_r²SCAN+rVV10": 1, "energy_eV": {"r²SCAN+rVV10": 3.16, "RPBE": 2.3, "rev-vdW-DF2": 3.15, "HSE06": 2.78}, "methods_on_the_sign": "they agree", "bonds_cut": {"Si–Si": 1}, "its_ligands": "It had 3 of its 3 ligands already.", "atoms_tried": 5, "largest_move_of_the_rest_Å": 0.09}, {"leaves_as": "SiCl₂(g)", "its_unpaired_electrons_in_r²SCAN+rVV10": 0, "energy_eV": {"r²SCAN+rVV10": 2.17, "RPBE": 1.2, "rev-vdW-DF2": 1.84, "HSE06": 1.69}, "methods_on_the_sign": "they agree", "bonds_cut": {"Si–Si": 1, "Si–Cl": 1}, "net_bonds_gained_by_the_rest": {"Si–Cl": 1}, "its_ligands": "It had 2 of its 2 ligands already.", "atoms_tried": 12, "largest_move_of_the_rest_Å": 2.1}, {"leaves_as": "SiCl₄(g)", "its_unpaired_electrons_in_r²SCAN+rVV10": 0, "energy_eV": {"r²SCAN+rVV10": 2.9, "RPBE": 1.99, "rev-vdW-DF2": 2.98, "HSE06": 2.45}, "methods_on_the_sign": "they agree", "bonds_cut": {"Si–Si": 1, "Si–Cl": 1}, "its_ligands": "It had 3 of its 4 ligands, and took 1 from other atoms.", "atoms_tried": 5, "largest_move_of_the_rest_Å": 0.61}], "from_the_starting_surface": [{"leaves_as": "Si(g)", "its_unpaired_electrons_in_r²SCAN+rVV10": 2, "energy_eV": {"r²SCAN+rVV10": 6.2, "RPBE": 5.56, "rev-vdW-DF2": 5.83, "HSE06": 6.2}, "methods_on_the_sign": "they agree", "bonds_cut": {"Si–Si": 3}, "atoms_tried": 4, "largest_move_of_the_rest_Å": 0.83}]}, "the_modified_layer": {"about": "All in r²SCAN+rVV10, as means over each group. For the surface's own atoms, two numbers are the values before and after the modification. Bonds are judged by distance. A back bond joins two of the starting surface's atoms, other than H and terminal groups, and counts as broken once it's 25% longer or another atom has gone into it. ICOHP (more negative for a stronger covalent bond, and not a bond energy) and the bond order ICOBI come from our DFT code's own, still provisional projection, and compare only between bonds of the same elements. Bader's charges are left out where their basins are in doubt. Löwdin's depend on the projection, and show only trends.", "added_atoms": [{"atoms": "6 Cl, bonded to 1 Si", "height_over_those_Å": 1.22, "Bader_charge_e": -0.77, "Löwdin_charge_e": -0.22, "Cl–Si": {"length_Å": 2.061, "ICOHP_eV": -7.15, "ICOBI": 0.89}}, {"atoms": "6 H, bonded to 1 Si", "height_over_those_Å": 1.15, "Bader_charge_e": -0.65, "Löwdin_charge_e": -0.04, "H–Si": {"length_Å": 1.486, "ICOHP_eV": -6.12, "ICOBI": 0.93}}], "lowest_and_highest_added_atom_over_the_starting_top_Å": [-0.51, 3.18], "mean_distance_to_the_nearest_like_added_atom_Å": {"H": 2.95, "Cl": 3.73}, "the_surface's_atoms": [{"atoms": "2 Si, bonded to 1 Cl of the added atoms", "rise_Å": -0.3, "Bader_charge_e": [0.32, 0.63], "change_of_Löwdin_charge_e": 0.5, "back_bonds_an_atom": {"before": 3.0, "kept": 3.0}, "kept_back_bonds": {"to": "Si", "length_Å": [2.369, 2.365], "ICOHP_eV": [-5.42, -5.38], "ICOBI": [0.983, 0.898]}}, {"atoms": "1 lifted Si, bonded to 3 Cl of the added atoms", "rise_Å": 2.62, "Bader_charge_e": [-0.36, 1.9], "change_of_Löwdin_charge_e": 0.69, "back_bonds_an_atom": {"before": 3.0, "kept": 0.0, "broken": 3.0, "new": {"Si": 1.0}}}, {"atoms": "1 Si, bonded to 1 Cl and 1 H of the added atoms", "rise_Å": -0.16, "Bader_charge_e": [0.32, 1.33], "change_of_Löwdin_charge_e": 0.62, "back_bonds_an_atom": {"before": 3.0, "kept": 2.0, "broken": 1.0}, "kept_back_bonds": {"to": "Si", "length_Å": [2.385, 2.348], "ICOHP_eV": [-5.22, -5.56], "ICOBI": [0.904, 0.915]}}, {"atoms": "5 Si, bonded to 1 H of the added atoms", "rise_Å": 0.27, "Bader_charge_e": [-0.2, 0.75], "change_of_Löwdin_charge_e": -0.01, "back_bonds_an_atom": {"before": 3.4, "kept": 3.0, "broken": 0.4}, "kept_back_bonds": {"to": "Si", "length_Å": [2.354, 2.363], "ICOHP_eV": [-5.51, -5.42], "ICOBI": [0.962, 0.924]}}], "broken_back_bonds_in_the_cell": 3}, "levels_eV": {"about": "The edges are the highest filled and lowest empty levels on the mesh, from the vacuum over the top face. The whole slab's are often states of its untreated back, so the upper half's take only levels with a third or more of their weight above about the starting slab's middle, and can jump by 1 eV or more as a level crosses that share. They are a thin slab's, which may be surface states, and aren't the bulk's ionisation energy or electron affinity.", "edges": {"r²SCAN+rVV10": {"before": {"whole_slab": [-5.34, -4.99], "upper_half": [-5.34, -4.99]}, "after": {"whole_slab": [-5.97, -4.42], "upper_half": [-5.97, -4.42]}}, "HSE06": {"before": {"whole_slab": [-5.5, -4.79], "upper_half": [-5.5, -4.79]}, "after": {"whole_slab": [-6.27, -4.29], "upper_half": [-6.27, -4.29]}}}, "rise_of_the_vacuum_level_over_the_held_atoms'_potential": {"r²SCAN+rVV10": 0.33, "RPBE": 0.39, "rev-vdW-DF2": 0.39, "HSE06": 0.4}}, "other_structures": {"others_that_r²SCAN+rVV10_relaxed_to_within_0.01_to_0.2_eV_a_cell": 5, "some_with_other_sites_or_bonds (which needn't be the next lowest)": [{"r²SCAN+rVV10_energy_above_this_one_eV_a_cell": 0.15, "added_atoms": "6 Cl bonded to 1 Si; 6 H bonded to 1 Si. Broken bonds of the surface's own: 2."}]}, "structure": {"about": "Relaxed in r²SCAN+rVV10, in Cartesian Å, and without its 48 deepest atoms.", "cell": [[10.872, 0.0, 0.0], [0.0, 10.872, 0.0], [0.0, 0.0, 29.0]], "added": ["Cl 6.98 7.82 14.40", "Cl 3.74 7.40 13.75", "Cl 5.20 10.32 13.21", "Cl 0.02 8.11 12.85", "Cl 10.74 2.73 12.83", "Cl 4.43 3.77 12.50", "H 2.46 0.14 12.40", "H 8.32 10.73 12.36", "H 8.06 5.56 12.35", "H 6.42 1.81 11.79", "H 2.08 4.75 10.73", "H 3.39 6.05 10.71"], "others": ["Si 5.47 8.29 13.11", "Si 5.48 2.70 11.06", "Si 2.18 0.50 10.98", "Si 7.68 5.93 10.96", "Si 8.67 10.36 10.95", "Si 6.01 7.66 10.93", "Si 0.44 2.17 10.92", "Si 10.37 8.65 10.92", "Si 4.01 1.39 9.77", "Si 4.18 6.83 9.73", "Si 1.32 3.97 9.73", "Si 6.76 4.14 9.72", "Si 1.29 9.59 9.72", "Si 6.90 9.45 9.72", "Si 9.44 6.86 9.71", "Si 9.55 1.26 9.70", "Si 5.42 10.85 8.48", "Si 2.73 8.19 8.46", "Si 10.84 5.43 8.45", "Si 8.17 2.72 8.45", "Si 2.75 2.75 8.32", "Si 5.39 5.41 8.30", "Si 0.00 10.87 8.23", "Si 8.16 8.16 8.23"]}, "run_times": ["r²SCAN+rVV10 relaxation of the starting surface in our DFT code, with other functionals' single points (72 atoms): 426 s on 16 vCPUs (AMD EPYC).", "r²SCAN+rVV10 relaxations of a gas in our DFT code, with other functionals' single points, 5 runs (1 to 5 atoms): 71 to 470 s each on 8 vCPUs (AMD EPYC).", "relaxations with the treatment undone, on the learned potential PET-MAD-S (1.6): 24 s on 16 vCPUs (AMD EPYC 9755).", "r²SCAN+rVV10 relaxations of the surfaces that products leave behind, in our DFT code, with other functionals' single points, 2 runs (71 to 79 atoms): 1,084 to 1,519 s each on 16 vCPUs (AMD EPYC).", "HSE06 single points in our DFT code, from r²SCAN+rVV10's states (71 atoms): 52 s on one H200.", "basin hopping on the learned potentials PET-MAD-XS and PET-MAD-S (1.6), 3 runs (84 atoms): 1,589 to 2,929 s each on 16 vCPUs (AMD EPYC, Intel Xeon).", "random changes to structures, with no calculation: 7 s on 4 vCPUs (AMD EPYC).", "relaxations with a learned potential, and not DFT, 4 runs (84 atoms): 1 to 23 s each on one shared H100.", "r²SCAN+rVV10 relaxations of a coverage's candidates in our DFT code, with other functionals' single points, 2 runs (84 atoms): 690 to 2,108 s each on 16 vCPUs (AMD EPYC, Intel Xeon).", "HSE06 single points in our DFT code, from r²SCAN+rVV10's states (84 atoms): 79 s on one H100.", "a look for atoms to remove, on the learned potential PET-MAD-S (1.6): 33 s on 16 vCPUs (Intel Xeon)."]}